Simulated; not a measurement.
{"series": "F, at the vacancy that O208 leaves in a stack of SiO₂ on Si(001) (model 3), and in stacks of the same bonding, by the channel's share of Ge", "what_changes": "the channel's share of Ge", "about": "These values are gathered from the members' own records, and the series may have further members that aren't given here. A pair of members is compared in the methods that have both. The methods disagree on it if two put it in opposite orders, each by more than any stated margin, and it's otherwise too close to tell if one is within that margin. Signs are counted likewise. A percentage is null where the mean size is within the margin. Agreement between methods doesn't show that they're right.", "quantities": [{"quantity": "the binding energy against the free atoms or radicals, in eV, with the Fermi level at mid-gap in the material that each member names", "methods_and_checks": [{"for": ["0%: a vacancy of O, with Si"], "about": "Plane-wave PAW DFT, with waves that fade out about a cutoff of 510 eV and end at 561, the one k-point (¼, ¼, ¼) and 0.01 eV of Gaussian smearing. The meta-GGA r²SCAN and the screened hybrid HSE06 each relaxed all the atoms, at a fixed lattice. The learned potential PET-MAD proposed the forms. Each defect is in its lowest held charge, and a group such as OH is whole unless a note says otherwise. A layer's band edges are calculated apart, in the same functional on a k-mesh, and lined up by the potential at its inner atoms. They are the bulk material's, and lack a thin layer's confinement, though a monolayer's are those of the lone sheet. A crystal's have r²SCAN's shift from spin–orbit coupling, which nothing else has, and a glass's lie in the tails of its bands. Against 10 measured activation energies of H₂'s reaction with dangling bonds and of the H's loss, with zero-point terms, HSE06 was 0.35 eV off on average (16% of their size). That missed our marks, but beat predicting no change between like cases. The others' mean misses were: HISS 0.36 eV (17%), r²SCAN 0.39 eV (18%). At the Si and Ge of a channel, its barriers counted from H₂ in the gas were on average 0.33 eV too low (21%), and its energies to free an H atom 0.48 eV too high (18%). Some of the measured barriers count from H₂ dissolved in the oxide, which could move that first error by 0.1 eV (6%) either way. Those are all in Si, SiGe, SiC or SiO₂, and no other material's, passivant's or step's energy was checked. r²SCAN's anharmonic X–H stretches were on average 2.6% from 12 measured ones, some of them on free surfaces. That failed our check, as it did no better between like cases than predicting no change. Against 10 measured levels of dangling bonds at Si and SiC under SiO₂, HSE06 was 0.58 eV off on average (28% of the gap). That failed our check, as it did no better between like cases than predicting no change. On Si its +1/0 levels were on average 0.31 eV too low (28%), and its 0/−1 levels 0.13 eV too high (12%). On SiC those of a C adatom over a second-layer C, which may not be the measured centre, were 2.01 eV too high (62%). Against 46 measured levels of main-group defects in bulk crystals, placed in the middle of such stacks' channels, HSE06 gave a value for 43, and was 0.13 eV off on average (7% of the gap). That missed our marks, but beat predicting no change between like cases. Against 24 measured levels of transition metals placed likewise, HSE06 was 0.18 eV off on average (13% of the gap). That passed our check. Against 9 measured levels in insulators, which are less surely assigned, HSE06 gave a value for 7, and was 0.54 eV off on average (8% of the insulator's calculated gap), mostly too low. That missed our marks, but beat predicting no change between like cases. Against 36 measured valence offsets at insulators, HSE06 was 0.73 eV off on average (36% of their size), mostly too low. That missed our marks, but beat predicting no change between like cases. HSE06's isotropic hyperfine couplings were a median of 22% from 9 measured ones. That missed our marks, but beat predicting no change between like cases. For SiO₂ on Si(001) (model 3), the HSE06 barrier for holes from Si into amorphous SiO₂, as a mean over its interfaces, is 0.69 eV (15%) under the median of 4 laboratories' measurements. For SiO₂ on Si(001) (model 3), the HSE06 barrier for electrons from the valence edge of Si into amorphous SiO₂, as a mean over its interfaces, is 0.55 eV (13%) under the median of 2 laboratories' measurements. On SiO₂ on Si(001) (model 3): The disorder of so small a cell leaves a built-in field of about 0.5 V/nm in the film, in HSE06, which shifts its levels with depth."}, {"for": ["25%: a vacancy of O, with Si₀.₇₅Ge₀.₂₅"], "about": "Plane-wave PAW DFT, with waves that fade out about a cutoff of 510 eV and end at 561, the one k-point (¼, ¼, ¼) and 0.01 eV of Gaussian smearing. The meta-GGA r²SCAN and the screened hybrid HSE06 each relaxed all the atoms, at a fixed lattice. The learned potential PET-MAD proposed the forms. Each defect is in its lowest held charge, and a group such as OH is whole unless a note says otherwise. A layer's band edges are calculated apart, in the same functional on a k-mesh, and lined up by the potential at its inner atoms. They are the bulk material's, and lack a thin layer's confinement, though a monolayer's are those of the lone sheet. A crystal's have r²SCAN's shift from spin–orbit coupling, which nothing else has, and a glass's lie in the tails of its bands. Against 10 measured activation energies of H₂'s reaction with dangling bonds and of the H's loss, with zero-point terms, HSE06 was 0.35 eV off on average (16% of their size). That missed our marks, but beat predicting no change between like cases. The others' mean misses were: HISS 0.36 eV (17%), r²SCAN 0.39 eV (18%). At the Si and Ge of a channel, its barriers counted from H₂ in the gas were on average 0.33 eV too low (21%), and its energies to free an H atom 0.48 eV too high (18%). Some of the measured barriers count from H₂ dissolved in the oxide, which could move that first error by 0.1 eV (6%) either way. Those are all in Si, SiGe, SiC or SiO₂, and no other material's, passivant's or step's energy was checked. r²SCAN's anharmonic X–H stretches were on average 2.6% from 12 measured ones, some of them on free surfaces. That failed our check, as it did no better between like cases than predicting no change. Against 10 measured levels of dangling bonds at Si and SiC under SiO₂, HSE06 was 0.58 eV off on average (28% of the gap). That failed our check, as it did no better between like cases than predicting no change. On Si its +1/0 levels were on average 0.31 eV too low (28%), and its 0/−1 levels 0.13 eV too high (12%). On SiC those of a C adatom over a second-layer C, which may not be the measured centre, were 2.01 eV too high (62%). Against 46 measured levels of main-group defects in bulk crystals, placed in the middle of such stacks' channels, HSE06 gave a value for 43, and was 0.13 eV off on average (7% of the gap). That missed our marks, but beat predicting no change between like cases. Against 24 measured levels of transition metals placed likewise, HSE06 was 0.18 eV off on average (13% of the gap). That passed our check. Against 9 measured levels in insulators, which are less surely assigned, HSE06 gave a value for 7, and was 0.54 eV off on average (8% of the insulator's calculated gap), mostly too low. That missed our marks, but beat predicting no change between like cases. Against 36 measured valence offsets at insulators, HSE06 was 0.73 eV off on average (36% of their size), mostly too low. That missed our marks, but beat predicting no change between like cases. HSE06's isotropic hyperfine couplings were a median of 22% from 9 measured ones. That missed our marks, but beat predicting no change between like cases. On SiO₂ on strained Si₀.₇₅Ge₀.₂₅(001): The disorder of so small a cell leaves a built-in field of about 0.5 V/nm in the film, in HSE06, which shifts its levels with depth. The alloy's order has two planes of pure Si and two of half Ge in turn, which a trend with depth will follow. The three planes beside interface 2 have no Ge."}, {"for": ["50%: a vacancy of O, with Si₀.₅Ge₀.₅"], "about": "Plane-wave PAW DFT, with waves that fade out about a cutoff of 510 eV and end at 561, the one k-point (¼, ¼, ¼) and 0.01 eV of Gaussian smearing. The meta-GGA r²SCAN and the screened hybrid HSE06 each relaxed all the atoms, at a fixed lattice. The learned potential PET-MAD proposed the forms. Each defect is in its lowest held charge, and a group such as OH is whole unless a note says otherwise. A layer's band edges are calculated apart, in the same functional on a k-mesh, and lined up by the potential at its inner atoms. They are the bulk material's, and lack a thin layer's confinement, though a monolayer's are those of the lone sheet. A crystal's have r²SCAN's shift from spin–orbit coupling, which nothing else has, and a glass's lie in the tails of its bands. Against 10 measured activation energies of H₂'s reaction with dangling bonds and of the H's loss, with zero-point terms, HSE06 was 0.35 eV off on average (16% of their size). That missed our marks, but beat predicting no change between like cases. The others' mean misses were: HISS 0.36 eV (17%), r²SCAN 0.39 eV (18%). At the Si and Ge of a channel, its barriers counted from H₂ in the gas were on average 0.33 eV too low (21%), and its energies to free an H atom 0.48 eV too high (18%). Some of the measured barriers count from H₂ dissolved in the oxide, which could move that first error by 0.1 eV (6%) either way. Those are all in Si, SiGe, SiC or SiO₂, and no other material's, passivant's or step's energy was checked. r²SCAN's anharmonic X–H stretches were on average 2.6% from 12 measured ones, some of them on free surfaces. That failed our check, as it did no better between like cases than predicting no change. Against 10 measured levels of dangling bonds at Si and SiC under SiO₂, HSE06 was 0.58 eV off on average (28% of the gap). That failed our check, as it did no better between like cases than predicting no change. On Si its +1/0 levels were on average 0.31 eV too low (28%), and its 0/−1 levels 0.13 eV too high (12%). On SiC those of a C adatom over a second-layer C, which may not be the measured centre, were 2.01 eV too high (62%). Against 46 measured levels of main-group defects in bulk crystals, placed in the middle of such stacks' channels, HSE06 gave a value for 43, and was 0.13 eV off on average (7% of the gap). That missed our marks, but beat predicting no change between like cases. Against 24 measured levels of transition metals placed likewise, HSE06 was 0.18 eV off on average (13% of the gap). That passed our check. Against 9 measured levels in insulators, which are less surely assigned, HSE06 gave a value for 7, and was 0.54 eV off on average (8% of the insulator's calculated gap), mostly too low. That missed our marks, but beat predicting no change between like cases. Against 36 measured valence offsets at insulators, HSE06 was 0.73 eV off on average (36% of their size), mostly too low. That missed our marks, but beat predicting no change between like cases. HSE06's isotropic hyperfine couplings were a median of 22% from 9 measured ones. That missed our marks, but beat predicting no change between like cases. For SiO₂ on strained Si₀.₅Ge₀.₅(001), the HSE06 barrier for electrons from Si₀.₅Ge₀.₅ into amorphous SiO₂, as a mean over its interfaces, is 0.70 eV (23%) under one laboratory's measurement. On SiO₂ on strained Si₀.₅Ge₀.₅(001): The disorder of so small a cell leaves a built-in field of about 0.5 V/nm in the film, in HSE06, which shifts its levels with depth."}], "members": [{"member": "0%: a vacancy of O, with Si", "note": "At mid-gap HSE06 has the charge 0 when bare, and +1 with the passivant. With the passivant: In charge −1 the atoms ended in different forms in HSE06 and r²SCAN, so part of their difference is one of structure.", "HSE06": 4.61, "HISS": 4.87, "r²SCAN": 4.75}, {"member": "25%: a vacancy of O, with Si₀.₇₅Ge₀.₂₅", "note": "At mid-gap HSE06 has the charge 0 when bare, and +1 with the passivant.", "HSE06": 4.42, "HISS": 4.68, "r²SCAN": 4.58}, {"member": "50%: a vacancy of O, with Si₀.₅Ge₀.₅", "note": "At mid-gap HSE06 has the charge 0 when bare, and +1 with the passivant.", "HSE06": 4.31, "HISS": 4.56, "r²SCAN": 4.53}], "agreement": {"margin": 0.05, "all methods": {"on_each_member's_sign": {"agree": 3, "disagree": 0}, "on_each_pair's_order": {"agree": 2, "disagree": 0, "too_close_to_tell": 1}}, "HISS against HSE06": {"on_each_member's_sign": {"agree": 3, "disagree": 0}, "on_each_pair's_order": {"agree": 3, "disagree": 0}, "mean_difference": 0.257, "mean_absolute_difference_as_percent_of_the_mean_size": 5.8, "mean_absolute_difference_in_changes_between_members_as_percent_of_their_mean_size": 3.3}, "r²SCAN against HSE06": {"on_each_member's_sign": {"agree": 3, "disagree": 0}, "on_each_pair's_order": {"agree": 2, "disagree": 0, "too_close_to_tell": 1}, "mean_difference": 0.173, "mean_absolute_difference_as_percent_of_the_mean_size": 3.9, "mean_absolute_difference_in_changes_between_members_as_percent_of_their_mean_size": 26.7}}}, {"quantity": "the energy that passivation takes up, in eV, with atoms exchanged with their elements and the Fermi level at mid-gap in the material that each member names", "methods_and_checks": [{"for": ["0%: a vacancy of O, with Si"], "about": "Plane-wave PAW DFT, with waves that fade out about a cutoff of 510 eV and end at 561, the one k-point (¼, ¼, ¼) and 0.01 eV of Gaussian smearing. The meta-GGA r²SCAN and the screened hybrid HSE06 each relaxed all the atoms, at a fixed lattice. The learned potential PET-MAD proposed the forms. Each defect is in its lowest held charge, and a group such as OH is whole unless a note says otherwise. A layer's band edges are calculated apart, in the same functional on a k-mesh, and lined up by the potential at its inner atoms. They are the bulk material's, and lack a thin layer's confinement, though a monolayer's are those of the lone sheet. A crystal's have r²SCAN's shift from spin–orbit coupling, which nothing else has, and a glass's lie in the tails of its bands. Against 10 measured activation energies of H₂'s reaction with dangling bonds and of the H's loss, with zero-point terms, HSE06 was 0.35 eV off on average (16% of their size). That missed our marks, but beat predicting no change between like cases. The others' mean misses were: HISS 0.36 eV (17%), r²SCAN 0.39 eV (18%). At the Si and Ge of a channel, its barriers counted from H₂ in the gas were on average 0.33 eV too low (21%), and its energies to free an H atom 0.48 eV too high (18%). Some of the measured barriers count from H₂ dissolved in the oxide, which could move that first error by 0.1 eV (6%) either way. Those are all in Si, SiGe, SiC or SiO₂, and no other material's, passivant's or step's energy was checked. r²SCAN's anharmonic X–H stretches were on average 2.6% from 12 measured ones, some of them on free surfaces. That failed our check, as it did no better between like cases than predicting no change. Against 10 measured levels of dangling bonds at Si and SiC under SiO₂, HSE06 was 0.58 eV off on average (28% of the gap). That failed our check, as it did no better between like cases than predicting no change. On Si its +1/0 levels were on average 0.31 eV too low (28%), and its 0/−1 levels 0.13 eV too high (12%). On SiC those of a C adatom over a second-layer C, which may not be the measured centre, were 2.01 eV too high (62%). Against 46 measured levels of main-group defects in bulk crystals, placed in the middle of such stacks' channels, HSE06 gave a value for 43, and was 0.13 eV off on average (7% of the gap). That missed our marks, but beat predicting no change between like cases. Against 24 measured levels of transition metals placed likewise, HSE06 was 0.18 eV off on average (13% of the gap). That passed our check. Against 9 measured levels in insulators, which are less surely assigned, HSE06 gave a value for 7, and was 0.54 eV off on average (8% of the insulator's calculated gap), mostly too low. That missed our marks, but beat predicting no change between like cases. Against 36 measured valence offsets at insulators, HSE06 was 0.73 eV off on average (36% of their size), mostly too low. That missed our marks, but beat predicting no change between like cases. HSE06's isotropic hyperfine couplings were a median of 22% from 9 measured ones. That missed our marks, but beat predicting no change between like cases. For SiO₂ on Si(001) (model 3), the HSE06 barrier for holes from Si into amorphous SiO₂, as a mean over its interfaces, is 0.69 eV (15%) under the median of 4 laboratories' measurements. For SiO₂ on Si(001) (model 3), the HSE06 barrier for electrons from the valence edge of Si into amorphous SiO₂, as a mean over its interfaces, is 0.55 eV (13%) under the median of 2 laboratories' measurements. On SiO₂ on Si(001) (model 3): The disorder of so small a cell leaves a built-in field of about 0.5 V/nm in the film, in HSE06, which shifts its levels with depth."}, {"for": ["25%: a vacancy of O, with Si₀.₇₅Ge₀.₂₅"], "about": "Plane-wave PAW DFT, with waves that fade out about a cutoff of 510 eV and end at 561, the one k-point (¼, ¼, ¼) and 0.01 eV of Gaussian smearing. The meta-GGA r²SCAN and the screened hybrid HSE06 each relaxed all the atoms, at a fixed lattice. The learned potential PET-MAD proposed the forms. Each defect is in its lowest held charge, and a group such as OH is whole unless a note says otherwise. A layer's band edges are calculated apart, in the same functional on a k-mesh, and lined up by the potential at its inner atoms. They are the bulk material's, and lack a thin layer's confinement, though a monolayer's are those of the lone sheet. A crystal's have r²SCAN's shift from spin–orbit coupling, which nothing else has, and a glass's lie in the tails of its bands. Against 10 measured activation energies of H₂'s reaction with dangling bonds and of the H's loss, with zero-point terms, HSE06 was 0.35 eV off on average (16% of their size). That missed our marks, but beat predicting no change between like cases. The others' mean misses were: HISS 0.36 eV (17%), r²SCAN 0.39 eV (18%). At the Si and Ge of a channel, its barriers counted from H₂ in the gas were on average 0.33 eV too low (21%), and its energies to free an H atom 0.48 eV too high (18%). Some of the measured barriers count from H₂ dissolved in the oxide, which could move that first error by 0.1 eV (6%) either way. Those are all in Si, SiGe, SiC or SiO₂, and no other material's, passivant's or step's energy was checked. r²SCAN's anharmonic X–H stretches were on average 2.6% from 12 measured ones, some of them on free surfaces. That failed our check, as it did no better between like cases than predicting no change. Against 10 measured levels of dangling bonds at Si and SiC under SiO₂, HSE06 was 0.58 eV off on average (28% of the gap). That failed our check, as it did no better between like cases than predicting no change. On Si its +1/0 levels were on average 0.31 eV too low (28%), and its 0/−1 levels 0.13 eV too high (12%). On SiC those of a C adatom over a second-layer C, which may not be the measured centre, were 2.01 eV too high (62%). Against 46 measured levels of main-group defects in bulk crystals, placed in the middle of such stacks' channels, HSE06 gave a value for 43, and was 0.13 eV off on average (7% of the gap). That missed our marks, but beat predicting no change between like cases. Against 24 measured levels of transition metals placed likewise, HSE06 was 0.18 eV off on average (13% of the gap). That passed our check. Against 9 measured levels in insulators, which are less surely assigned, HSE06 gave a value for 7, and was 0.54 eV off on average (8% of the insulator's calculated gap), mostly too low. That missed our marks, but beat predicting no change between like cases. Against 36 measured valence offsets at insulators, HSE06 was 0.73 eV off on average (36% of their size), mostly too low. That missed our marks, but beat predicting no change between like cases. HSE06's isotropic hyperfine couplings were a median of 22% from 9 measured ones. That missed our marks, but beat predicting no change between like cases. On SiO₂ on strained Si₀.₇₅Ge₀.₂₅(001): The disorder of so small a cell leaves a built-in field of about 0.5 V/nm in the film, in HSE06, which shifts its levels with depth. The alloy's order has two planes of pure Si and two of half Ge in turn, which a trend with depth will follow. The three planes beside interface 2 have no Ge."}, {"for": ["50%: a vacancy of O, with Si₀.₅Ge₀.₅"], "about": "Plane-wave PAW DFT, with waves that fade out about a cutoff of 510 eV and end at 561, the one k-point (¼, ¼, ¼) and 0.01 eV of Gaussian smearing. The meta-GGA r²SCAN and the screened hybrid HSE06 each relaxed all the atoms, at a fixed lattice. The learned potential PET-MAD proposed the forms. Each defect is in its lowest held charge, and a group such as OH is whole unless a note says otherwise. A layer's band edges are calculated apart, in the same functional on a k-mesh, and lined up by the potential at its inner atoms. They are the bulk material's, and lack a thin layer's confinement, though a monolayer's are those of the lone sheet. A crystal's have r²SCAN's shift from spin–orbit coupling, which nothing else has, and a glass's lie in the tails of its bands. Against 10 measured activation energies of H₂'s reaction with dangling bonds and of the H's loss, with zero-point terms, HSE06 was 0.35 eV off on average (16% of their size). That missed our marks, but beat predicting no change between like cases. The others' mean misses were: HISS 0.36 eV (17%), r²SCAN 0.39 eV (18%). At the Si and Ge of a channel, its barriers counted from H₂ in the gas were on average 0.33 eV too low (21%), and its energies to free an H atom 0.48 eV too high (18%). Some of the measured barriers count from H₂ dissolved in the oxide, which could move that first error by 0.1 eV (6%) either way. Those are all in Si, SiGe, SiC or SiO₂, and no other material's, passivant's or step's energy was checked. r²SCAN's anharmonic X–H stretches were on average 2.6% from 12 measured ones, some of them on free surfaces. That failed our check, as it did no better between like cases than predicting no change. Against 10 measured levels of dangling bonds at Si and SiC under SiO₂, HSE06 was 0.58 eV off on average (28% of the gap). That failed our check, as it did no better between like cases than predicting no change. On Si its +1/0 levels were on average 0.31 eV too low (28%), and its 0/−1 levels 0.13 eV too high (12%). On SiC those of a C adatom over a second-layer C, which may not be the measured centre, were 2.01 eV too high (62%). Against 46 measured levels of main-group defects in bulk crystals, placed in the middle of such stacks' channels, HSE06 gave a value for 43, and was 0.13 eV off on average (7% of the gap). That missed our marks, but beat predicting no change between like cases. Against 24 measured levels of transition metals placed likewise, HSE06 was 0.18 eV off on average (13% of the gap). That passed our check. Against 9 measured levels in insulators, which are less surely assigned, HSE06 gave a value for 7, and was 0.54 eV off on average (8% of the insulator's calculated gap), mostly too low. That missed our marks, but beat predicting no change between like cases. Against 36 measured valence offsets at insulators, HSE06 was 0.73 eV off on average (36% of their size), mostly too low. That missed our marks, but beat predicting no change between like cases. HSE06's isotropic hyperfine couplings were a median of 22% from 9 measured ones. That missed our marks, but beat predicting no change between like cases. For SiO₂ on strained Si₀.₅Ge₀.₅(001), the HSE06 barrier for electrons from Si₀.₅Ge₀.₅ into amorphous SiO₂, as a mean over its interfaces, is 0.70 eV (23%) under one laboratory's measurement. On SiO₂ on strained Si₀.₅Ge₀.₅(001): The disorder of so small a cell leaves a built-in field of about 0.5 V/nm in the film, in HSE06, which shifts its levels with depth."}], "members": [{"member": "0%: a vacancy of O, with Si", "note": "At mid-gap HSE06 has the charge 0 when bare, and +1 with the passivant. With the passivant: In charge −1 the atoms ended in different forms in HSE06 and r²SCAN, so part of their difference is one of structure.", "HSE06": -3.83, "HISS": -4.22, "r²SCAN": -3.89}, {"member": "25%: a vacancy of O, with Si₀.₇₅Ge₀.₂₅", "note": "At mid-gap HSE06 has the charge 0 when bare, and +1 with the passivant.", "HSE06": -3.65, "HISS": -4.03, "r²SCAN": -3.72}, {"member": "50%: a vacancy of O, with Si₀.₅Ge₀.₅", "note": "At mid-gap HSE06 has the charge 0 when bare, and +1 with the passivant.", "HSE06": -3.53, "HISS": -3.91, "r²SCAN": -3.67}], "agreement": {"margin": 0.05, "all methods": {"on_each_member's_sign": {"agree": 3, "disagree": 0}, "on_each_pair's_order": {"agree": 2, "disagree": 0, "too_close_to_tell": 1}}, "HISS against HSE06": {"on_each_member's_sign": {"agree": 3, "disagree": 0}, "on_each_pair's_order": {"agree": 3, "disagree": 0}, "mean_difference": -0.383, "mean_absolute_difference_as_percent_of_the_mean_size": 10.4, "mean_absolute_difference_in_changes_between_members_as_percent_of_their_mean_size": 3.3}, "r²SCAN against HSE06": {"on_each_member's_sign": {"agree": 3, "disagree": 0}, "on_each_pair's_order": {"agree": 2, "disagree": 0, "too_close_to_tell": 1}, "mean_difference": -0.09, "mean_absolute_difference_as_percent_of_the_mean_size": 2.5, "mean_absolute_difference_in_changes_between_members_as_percent_of_their_mean_size": 26.7}}}, {"quantity": "the level +1/0 with the passivant, in eV over the valence edge of the material that each member names", "methods_and_checks": [{"for": ["0%: a vacancy of O, with Si"], "about": "Plane-wave PAW DFT, with waves that fade out about a cutoff of 510 eV and end at 561, the one k-point (¼, ¼, ¼) and 0.01 eV of Gaussian smearing. The meta-GGA r²SCAN and the screened hybrid HSE06 each relaxed all the atoms, at a fixed lattice. The learned potential PET-MAD proposed the forms. Each defect is in its lowest held charge, and a group such as OH is whole unless a note says otherwise. A layer's band edges are calculated apart, in the same functional on a k-mesh, and lined up by the potential at its inner atoms. They are the bulk material's, and lack a thin layer's confinement, though a monolayer's are those of the lone sheet. A crystal's have r²SCAN's shift from spin–orbit coupling, which nothing else has, and a glass's lie in the tails of its bands. Against 10 measured activation energies of H₂'s reaction with dangling bonds and of the H's loss, with zero-point terms, HSE06 was 0.35 eV off on average (16% of their size). That missed our marks, but beat predicting no change between like cases. The others' mean misses were: HISS 0.36 eV (17%), r²SCAN 0.39 eV (18%). At the Si and Ge of a channel, its barriers counted from H₂ in the gas were on average 0.33 eV too low (21%), and its energies to free an H atom 0.48 eV too high (18%). Some of the measured barriers count from H₂ dissolved in the oxide, which could move that first error by 0.1 eV (6%) either way. Those are all in Si, SiGe, SiC or SiO₂, and no other material's, passivant's or step's energy was checked. r²SCAN's anharmonic X–H stretches were on average 2.6% from 12 measured ones, some of them on free surfaces. That failed our check, as it did no better between like cases than predicting no change. Against 10 measured levels of dangling bonds at Si and SiC under SiO₂, HSE06 was 0.58 eV off on average (28% of the gap). That failed our check, as it did no better between like cases than predicting no change. On Si its +1/0 levels were on average 0.31 eV too low (28%), and its 0/−1 levels 0.13 eV too high (12%). On SiC those of a C adatom over a second-layer C, which may not be the measured centre, were 2.01 eV too high (62%). Against 46 measured levels of main-group defects in bulk crystals, placed in the middle of such stacks' channels, HSE06 gave a value for 43, and was 0.13 eV off on average (7% of the gap). That missed our marks, but beat predicting no change between like cases. Against 24 measured levels of transition metals placed likewise, HSE06 was 0.18 eV off on average (13% of the gap). That passed our check. Against 9 measured levels in insulators, which are less surely assigned, HSE06 gave a value for 7, and was 0.54 eV off on average (8% of the insulator's calculated gap), mostly too low. That missed our marks, but beat predicting no change between like cases. Against 36 measured valence offsets at insulators, HSE06 was 0.73 eV off on average (36% of their size), mostly too low. That missed our marks, but beat predicting no change between like cases. HSE06's isotropic hyperfine couplings were a median of 22% from 9 measured ones. That missed our marks, but beat predicting no change between like cases. For SiO₂ on Si(001) (model 3), the HSE06 barrier for holes from Si into amorphous SiO₂, as a mean over its interfaces, is 0.69 eV (15%) under the median of 4 laboratories' measurements. For SiO₂ on Si(001) (model 3), the HSE06 barrier for electrons from the valence edge of Si into amorphous SiO₂, as a mean over its interfaces, is 0.55 eV (13%) under the median of 2 laboratories' measurements. On SiO₂ on Si(001) (model 3): The disorder of so small a cell leaves a built-in field of about 0.5 V/nm in the film, in HSE06, which shifts its levels with depth."}, {"for": ["25%: a vacancy of O, with Si₀.₇₅Ge₀.₂₅"], "about": "Plane-wave PAW DFT, with waves that fade out about a cutoff of 510 eV and end at 561, the one k-point (¼, ¼, ¼) and 0.01 eV of Gaussian smearing. The meta-GGA r²SCAN and the screened hybrid HSE06 each relaxed all the atoms, at a fixed lattice. The learned potential PET-MAD proposed the forms. Each defect is in its lowest held charge, and a group such as OH is whole unless a note says otherwise. A layer's band edges are calculated apart, in the same functional on a k-mesh, and lined up by the potential at its inner atoms. They are the bulk material's, and lack a thin layer's confinement, though a monolayer's are those of the lone sheet. A crystal's have r²SCAN's shift from spin–orbit coupling, which nothing else has, and a glass's lie in the tails of its bands. Against 10 measured activation energies of H₂'s reaction with dangling bonds and of the H's loss, with zero-point terms, HSE06 was 0.35 eV off on average (16% of their size). That missed our marks, but beat predicting no change between like cases. The others' mean misses were: HISS 0.36 eV (17%), r²SCAN 0.39 eV (18%). At the Si and Ge of a channel, its barriers counted from H₂ in the gas were on average 0.33 eV too low (21%), and its energies to free an H atom 0.48 eV too high (18%). Some of the measured barriers count from H₂ dissolved in the oxide, which could move that first error by 0.1 eV (6%) either way. Those are all in Si, SiGe, SiC or SiO₂, and no other material's, passivant's or step's energy was checked. r²SCAN's anharmonic X–H stretches were on average 2.6% from 12 measured ones, some of them on free surfaces. That failed our check, as it did no better between like cases than predicting no change. Against 10 measured levels of dangling bonds at Si and SiC under SiO₂, HSE06 was 0.58 eV off on average (28% of the gap). That failed our check, as it did no better between like cases than predicting no change. On Si its +1/0 levels were on average 0.31 eV too low (28%), and its 0/−1 levels 0.13 eV too high (12%). On SiC those of a C adatom over a second-layer C, which may not be the measured centre, were 2.01 eV too high (62%). Against 46 measured levels of main-group defects in bulk crystals, placed in the middle of such stacks' channels, HSE06 gave a value for 43, and was 0.13 eV off on average (7% of the gap). That missed our marks, but beat predicting no change between like cases. Against 24 measured levels of transition metals placed likewise, HSE06 was 0.18 eV off on average (13% of the gap). That passed our check. Against 9 measured levels in insulators, which are less surely assigned, HSE06 gave a value for 7, and was 0.54 eV off on average (8% of the insulator's calculated gap), mostly too low. That missed our marks, but beat predicting no change between like cases. Against 36 measured valence offsets at insulators, HSE06 was 0.73 eV off on average (36% of their size), mostly too low. That missed our marks, but beat predicting no change between like cases. HSE06's isotropic hyperfine couplings were a median of 22% from 9 measured ones. That missed our marks, but beat predicting no change between like cases. On SiO₂ on strained Si₀.₇₅Ge₀.₂₅(001): The disorder of so small a cell leaves a built-in field of about 0.5 V/nm in the film, in HSE06, which shifts its levels with depth. The alloy's order has two planes of pure Si and two of half Ge in turn, which a trend with depth will follow. The three planes beside interface 2 have no Ge."}, {"for": ["50%: a vacancy of O, with Si₀.₅Ge₀.₅"], "about": "Plane-wave PAW DFT, with waves that fade out about a cutoff of 510 eV and end at 561, the one k-point (¼, ¼, ¼) and 0.01 eV of Gaussian smearing. The meta-GGA r²SCAN and the screened hybrid HSE06 each relaxed all the atoms, at a fixed lattice. The learned potential PET-MAD proposed the forms. Each defect is in its lowest held charge, and a group such as OH is whole unless a note says otherwise. A layer's band edges are calculated apart, in the same functional on a k-mesh, and lined up by the potential at its inner atoms. They are the bulk material's, and lack a thin layer's confinement, though a monolayer's are those of the lone sheet. A crystal's have r²SCAN's shift from spin–orbit coupling, which nothing else has, and a glass's lie in the tails of its bands. Against 10 measured activation energies of H₂'s reaction with dangling bonds and of the H's loss, with zero-point terms, HSE06 was 0.35 eV off on average (16% of their size). That missed our marks, but beat predicting no change between like cases. The others' mean misses were: HISS 0.36 eV (17%), r²SCAN 0.39 eV (18%). At the Si and Ge of a channel, its barriers counted from H₂ in the gas were on average 0.33 eV too low (21%), and its energies to free an H atom 0.48 eV too high (18%). Some of the measured barriers count from H₂ dissolved in the oxide, which could move that first error by 0.1 eV (6%) either way. Those are all in Si, SiGe, SiC or SiO₂, and no other material's, passivant's or step's energy was checked. r²SCAN's anharmonic X–H stretches were on average 2.6% from 12 measured ones, some of them on free surfaces. That failed our check, as it did no better between like cases than predicting no change. Against 10 measured levels of dangling bonds at Si and SiC under SiO₂, HSE06 was 0.58 eV off on average (28% of the gap). That failed our check, as it did no better between like cases than predicting no change. On Si its +1/0 levels were on average 0.31 eV too low (28%), and its 0/−1 levels 0.13 eV too high (12%). On SiC those of a C adatom over a second-layer C, which may not be the measured centre, were 2.01 eV too high (62%). Against 46 measured levels of main-group defects in bulk crystals, placed in the middle of such stacks' channels, HSE06 gave a value for 43, and was 0.13 eV off on average (7% of the gap). That missed our marks, but beat predicting no change between like cases. Against 24 measured levels of transition metals placed likewise, HSE06 was 0.18 eV off on average (13% of the gap). That passed our check. Against 9 measured levels in insulators, which are less surely assigned, HSE06 gave a value for 7, and was 0.54 eV off on average (8% of the insulator's calculated gap), mostly too low. That missed our marks, but beat predicting no change between like cases. Against 36 measured valence offsets at insulators, HSE06 was 0.73 eV off on average (36% of their size), mostly too low. That missed our marks, but beat predicting no change between like cases. HSE06's isotropic hyperfine couplings were a median of 22% from 9 measured ones. That missed our marks, but beat predicting no change between like cases. For SiO₂ on strained Si₀.₅Ge₀.₅(001), the HSE06 barrier for electrons from Si₀.₅Ge₀.₅ into amorphous SiO₂, as a mean over its interfaces, is 0.70 eV (23%) under one laboratory's measurement. On SiO₂ on strained Si₀.₅Ge₀.₅(001): The disorder of so small a cell leaves a built-in field of about 0.5 V/nm in the film, in HSE06, which shifts its levels with depth."}], "members": [{"member": "0%: a vacancy of O, with Si", "note": "In HSE06 these two charges are never the lowest together. With the passivant: In charge −1 the atoms ended in different forms in HSE06 and r²SCAN, so part of their difference is one of structure.", "HSE06": 1.01, "HISS": 1.23, "TASK": 0.68, "r²SCAN": 0.69}, {"member": "25%: a vacancy of O, with Si₀.₇₅Ge₀.₂₅", "note": "In HSE06 these two charges are never the lowest together.", "HSE06": 0.75, "HISS": 0.95, "TASK": 0.44, "r²SCAN": 0.45}, {"member": "50%: a vacancy of O, with Si₀.₅Ge₀.₅", "note": "In HSE06 these two charges are never the lowest together.", "HSE06": 0.5, "HISS": 0.68, "TASK": 0.22, "r²SCAN": 0.22}], "agreement": {"margin": 0.05, "HISS against HSE06": {"on_each_member's_sign": {"agree": 3, "disagree": 0}, "on_each_pair's_order": {"agree": 3, "disagree": 0}, "mean_difference": 0.2, "mean_absolute_difference_as_percent_of_the_mean_size": 26.5, "mean_absolute_difference_in_changes_between_members_as_percent_of_their_mean_size": 7.8}, "TASK against HSE06": {"on_each_member's_sign": {"agree": 3, "disagree": 0}, "on_each_pair's_order": {"agree": 3, "disagree": 0}, "mean_difference": -0.307, "mean_absolute_difference_as_percent_of_the_mean_size": 40.7, "mean_absolute_difference_in_changes_between_members_as_percent_of_their_mean_size": 9.8}, "r²SCAN against HSE06": {"on_each_member's_sign": {"agree": 3, "disagree": 0}, "on_each_pair's_order": {"agree": 3, "disagree": 0}, "mean_difference": -0.3, "mean_absolute_difference_as_percent_of_the_mean_size": 39.8, "mean_absolute_difference_in_changes_between_members_as_percent_of_their_mean_size": 7.8}}}, {"quantity": "the level +1/−1 with the passivant, in eV over the valence edge of the material that each member names", "methods_and_checks": [{"for": ["0%: a vacancy of O, with Si"], "about": "Plane-wave PAW DFT, with waves that fade out about a cutoff of 510 eV and end at 561, the one k-point (¼, ¼, ¼) and 0.01 eV of Gaussian smearing. The meta-GGA r²SCAN and the screened hybrid HSE06 each relaxed all the atoms, at a fixed lattice. The learned potential PET-MAD proposed the forms. Each defect is in its lowest held charge, and a group such as OH is whole unless a note says otherwise. A layer's band edges are calculated apart, in the same functional on a k-mesh, and lined up by the potential at its inner atoms. They are the bulk material's, and lack a thin layer's confinement, though a monolayer's are those of the lone sheet. A crystal's have r²SCAN's shift from spin–orbit coupling, which nothing else has, and a glass's lie in the tails of its bands. Against 10 measured activation energies of H₂'s reaction with dangling bonds and of the H's loss, with zero-point terms, HSE06 was 0.35 eV off on average (16% of their size). That missed our marks, but beat predicting no change between like cases. The others' mean misses were: HISS 0.36 eV (17%), r²SCAN 0.39 eV (18%). At the Si and Ge of a channel, its barriers counted from H₂ in the gas were on average 0.33 eV too low (21%), and its energies to free an H atom 0.48 eV too high (18%). Some of the measured barriers count from H₂ dissolved in the oxide, which could move that first error by 0.1 eV (6%) either way. Those are all in Si, SiGe, SiC or SiO₂, and no other material's, passivant's or step's energy was checked. r²SCAN's anharmonic X–H stretches were on average 2.6% from 12 measured ones, some of them on free surfaces. That failed our check, as it did no better between like cases than predicting no change. Against 10 measured levels of dangling bonds at Si and SiC under SiO₂, HSE06 was 0.58 eV off on average (28% of the gap). That failed our check, as it did no better between like cases than predicting no change. On Si its +1/0 levels were on average 0.31 eV too low (28%), and its 0/−1 levels 0.13 eV too high (12%). On SiC those of a C adatom over a second-layer C, which may not be the measured centre, were 2.01 eV too high (62%). Against 46 measured levels of main-group defects in bulk crystals, placed in the middle of such stacks' channels, HSE06 gave a value for 43, and was 0.13 eV off on average (7% of the gap). That missed our marks, but beat predicting no change between like cases. Against 24 measured levels of transition metals placed likewise, HSE06 was 0.18 eV off on average (13% of the gap). That passed our check. Against 9 measured levels in insulators, which are less surely assigned, HSE06 gave a value for 7, and was 0.54 eV off on average (8% of the insulator's calculated gap), mostly too low. That missed our marks, but beat predicting no change between like cases. Against 36 measured valence offsets at insulators, HSE06 was 0.73 eV off on average (36% of their size), mostly too low. That missed our marks, but beat predicting no change between like cases. HSE06's isotropic hyperfine couplings were a median of 22% from 9 measured ones. That missed our marks, but beat predicting no change between like cases. For SiO₂ on Si(001) (model 3), the HSE06 barrier for holes from Si into amorphous SiO₂, as a mean over its interfaces, is 0.69 eV (15%) under the median of 4 laboratories' measurements. For SiO₂ on Si(001) (model 3), the HSE06 barrier for electrons from the valence edge of Si into amorphous SiO₂, as a mean over its interfaces, is 0.55 eV (13%) under the median of 2 laboratories' measurements. On SiO₂ on Si(001) (model 3): The disorder of so small a cell leaves a built-in field of about 0.5 V/nm in the film, in HSE06, which shifts its levels with depth."}, {"for": ["25%: a vacancy of O, with Si₀.₇₅Ge₀.₂₅"], "about": "Plane-wave PAW DFT, with waves that fade out about a cutoff of 510 eV and end at 561, the one k-point (¼, ¼, ¼) and 0.01 eV of Gaussian smearing. The meta-GGA r²SCAN and the screened hybrid HSE06 each relaxed all the atoms, at a fixed lattice. The learned potential PET-MAD proposed the forms. Each defect is in its lowest held charge, and a group such as OH is whole unless a note says otherwise. A layer's band edges are calculated apart, in the same functional on a k-mesh, and lined up by the potential at its inner atoms. They are the bulk material's, and lack a thin layer's confinement, though a monolayer's are those of the lone sheet. A crystal's have r²SCAN's shift from spin–orbit coupling, which nothing else has, and a glass's lie in the tails of its bands. Against 10 measured activation energies of H₂'s reaction with dangling bonds and of the H's loss, with zero-point terms, HSE06 was 0.35 eV off on average (16% of their size). That missed our marks, but beat predicting no change between like cases. The others' mean misses were: HISS 0.36 eV (17%), r²SCAN 0.39 eV (18%). At the Si and Ge of a channel, its barriers counted from H₂ in the gas were on average 0.33 eV too low (21%), and its energies to free an H atom 0.48 eV too high (18%). Some of the measured barriers count from H₂ dissolved in the oxide, which could move that first error by 0.1 eV (6%) either way. Those are all in Si, SiGe, SiC or SiO₂, and no other material's, passivant's or step's energy was checked. r²SCAN's anharmonic X–H stretches were on average 2.6% from 12 measured ones, some of them on free surfaces. That failed our check, as it did no better between like cases than predicting no change. Against 10 measured levels of dangling bonds at Si and SiC under SiO₂, HSE06 was 0.58 eV off on average (28% of the gap). That failed our check, as it did no better between like cases than predicting no change. On Si its +1/0 levels were on average 0.31 eV too low (28%), and its 0/−1 levels 0.13 eV too high (12%). On SiC those of a C adatom over a second-layer C, which may not be the measured centre, were 2.01 eV too high (62%). Against 46 measured levels of main-group defects in bulk crystals, placed in the middle of such stacks' channels, HSE06 gave a value for 43, and was 0.13 eV off on average (7% of the gap). That missed our marks, but beat predicting no change between like cases. Against 24 measured levels of transition metals placed likewise, HSE06 was 0.18 eV off on average (13% of the gap). That passed our check. Against 9 measured levels in insulators, which are less surely assigned, HSE06 gave a value for 7, and was 0.54 eV off on average (8% of the insulator's calculated gap), mostly too low. That missed our marks, but beat predicting no change between like cases. Against 36 measured valence offsets at insulators, HSE06 was 0.73 eV off on average (36% of their size), mostly too low. That missed our marks, but beat predicting no change between like cases. HSE06's isotropic hyperfine couplings were a median of 22% from 9 measured ones. That missed our marks, but beat predicting no change between like cases. On SiO₂ on strained Si₀.₇₅Ge₀.₂₅(001): The disorder of so small a cell leaves a built-in field of about 0.5 V/nm in the film, in HSE06, which shifts its levels with depth. The alloy's order has two planes of pure Si and two of half Ge in turn, which a trend with depth will follow. The three planes beside interface 2 have no Ge."}, {"for": ["50%: a vacancy of O, with Si₀.₅Ge₀.₅"], "about": "Plane-wave PAW DFT, with waves that fade out about a cutoff of 510 eV and end at 561, the one k-point (¼, ¼, ¼) and 0.01 eV of Gaussian smearing. The meta-GGA r²SCAN and the screened hybrid HSE06 each relaxed all the atoms, at a fixed lattice. The learned potential PET-MAD proposed the forms. Each defect is in its lowest held charge, and a group such as OH is whole unless a note says otherwise. A layer's band edges are calculated apart, in the same functional on a k-mesh, and lined up by the potential at its inner atoms. They are the bulk material's, and lack a thin layer's confinement, though a monolayer's are those of the lone sheet. A crystal's have r²SCAN's shift from spin–orbit coupling, which nothing else has, and a glass's lie in the tails of its bands. Against 10 measured activation energies of H₂'s reaction with dangling bonds and of the H's loss, with zero-point terms, HSE06 was 0.35 eV off on average (16% of their size). That missed our marks, but beat predicting no change between like cases. The others' mean misses were: HISS 0.36 eV (17%), r²SCAN 0.39 eV (18%). At the Si and Ge of a channel, its barriers counted from H₂ in the gas were on average 0.33 eV too low (21%), and its energies to free an H atom 0.48 eV too high (18%). Some of the measured barriers count from H₂ dissolved in the oxide, which could move that first error by 0.1 eV (6%) either way. Those are all in Si, SiGe, SiC or SiO₂, and no other material's, passivant's or step's energy was checked. r²SCAN's anharmonic X–H stretches were on average 2.6% from 12 measured ones, some of them on free surfaces. That failed our check, as it did no better between like cases than predicting no change. Against 10 measured levels of dangling bonds at Si and SiC under SiO₂, HSE06 was 0.58 eV off on average (28% of the gap). That failed our check, as it did no better between like cases than predicting no change. On Si its +1/0 levels were on average 0.31 eV too low (28%), and its 0/−1 levels 0.13 eV too high (12%). On SiC those of a C adatom over a second-layer C, which may not be the measured centre, were 2.01 eV too high (62%). Against 46 measured levels of main-group defects in bulk crystals, placed in the middle of such stacks' channels, HSE06 gave a value for 43, and was 0.13 eV off on average (7% of the gap). That missed our marks, but beat predicting no change between like cases. Against 24 measured levels of transition metals placed likewise, HSE06 was 0.18 eV off on average (13% of the gap). That passed our check. Against 9 measured levels in insulators, which are less surely assigned, HSE06 gave a value for 7, and was 0.54 eV off on average (8% of the insulator's calculated gap), mostly too low. That missed our marks, but beat predicting no change between like cases. Against 36 measured valence offsets at insulators, HSE06 was 0.73 eV off on average (36% of their size), mostly too low. That missed our marks, but beat predicting no change between like cases. HSE06's isotropic hyperfine couplings were a median of 22% from 9 measured ones. That missed our marks, but beat predicting no change between like cases. For SiO₂ on strained Si₀.₅Ge₀.₅(001), the HSE06 barrier for electrons from Si₀.₅Ge₀.₅ into amorphous SiO₂, as a mean over its interfaces, is 0.70 eV (23%) under one laboratory's measurement. On SiO₂ on strained Si₀.₅Ge₀.₅(001): The disorder of so small a cell leaves a built-in field of about 0.5 V/nm in the film, in HSE06, which shifts its levels with depth."}], "members": [{"member": "0%: a vacancy of O, with Si", "note": "With the passivant: In charge −1 the atoms ended in different forms in HSE06 and r²SCAN, so part of their difference is one of structure.", "HSE06": 0.96, "HISS": 1.27, "TASK": 0.7, "r²SCAN": 0.68}, {"member": "25%: a vacancy of O, with Si₀.₇₅Ge₀.₂₅", "HSE06": 0.68, "HISS": 0.97, "TASK": 0.35, "r²SCAN": 0.41}, {"member": "50%: a vacancy of O, with Si₀.₅Ge₀.₅", "HSE06": 0.43, "HISS": 0.72, "TASK": 0.14, "r²SCAN": 0.18}], "agreement": {"margin": 0.05, "HISS against HSE06": {"on_each_member's_sign": {"agree": 3, "disagree": 0}, "on_each_pair's_order": {"agree": 3, "disagree": 0}, "mean_difference": 0.297, "mean_absolute_difference_as_percent_of_the_mean_size": 43.0, "mean_absolute_difference_in_changes_between_members_as_percent_of_their_mean_size": 3.8}, "TASK against HSE06": {"on_each_member's_sign": {"agree": 3, "disagree": 0}, "on_each_pair's_order": {"agree": 3, "disagree": 0}, "mean_difference": -0.293, "mean_absolute_difference_as_percent_of_the_mean_size": 42.5, "mean_absolute_difference_in_changes_between_members_as_percent_of_their_mean_size": 13.2}, "r²SCAN against HSE06": {"on_each_member's_sign": {"agree": 3, "disagree": 0}, "on_each_pair's_order": {"agree": 3, "disagree": 0}, "mean_difference": -0.267, "mean_absolute_difference_as_percent_of_the_mean_size": 38.6, "mean_absolute_difference_in_changes_between_members_as_percent_of_their_mean_size": 5.7}}}, {"quantity": "the level 0/−1 with the passivant, in eV over the valence edge of the material that each member names", "methods_and_checks": [{"for": ["0%: a vacancy of O, with Si"], "about": "Plane-wave PAW DFT, with waves that fade out about a cutoff of 510 eV and end at 561, the one k-point (¼, ¼, ¼) and 0.01 eV of Gaussian smearing. The meta-GGA r²SCAN and the screened hybrid HSE06 each relaxed all the atoms, at a fixed lattice. The learned potential PET-MAD proposed the forms. Each defect is in its lowest held charge, and a group such as OH is whole unless a note says otherwise. A layer's band edges are calculated apart, in the same functional on a k-mesh, and lined up by the potential at its inner atoms. They are the bulk material's, and lack a thin layer's confinement, though a monolayer's are those of the lone sheet. A crystal's have r²SCAN's shift from spin–orbit coupling, which nothing else has, and a glass's lie in the tails of its bands. Against 10 measured activation energies of H₂'s reaction with dangling bonds and of the H's loss, with zero-point terms, HSE06 was 0.35 eV off on average (16% of their size). That missed our marks, but beat predicting no change between like cases. The others' mean misses were: HISS 0.36 eV (17%), r²SCAN 0.39 eV (18%). At the Si and Ge of a channel, its barriers counted from H₂ in the gas were on average 0.33 eV too low (21%), and its energies to free an H atom 0.48 eV too high (18%). Some of the measured barriers count from H₂ dissolved in the oxide, which could move that first error by 0.1 eV (6%) either way. Those are all in Si, SiGe, SiC or SiO₂, and no other material's, passivant's or step's energy was checked. r²SCAN's anharmonic X–H stretches were on average 2.6% from 12 measured ones, some of them on free surfaces. That failed our check, as it did no better between like cases than predicting no change. Against 10 measured levels of dangling bonds at Si and SiC under SiO₂, HSE06 was 0.58 eV off on average (28% of the gap). That failed our check, as it did no better between like cases than predicting no change. On Si its +1/0 levels were on average 0.31 eV too low (28%), and its 0/−1 levels 0.13 eV too high (12%). On SiC those of a C adatom over a second-layer C, which may not be the measured centre, were 2.01 eV too high (62%). Against 46 measured levels of main-group defects in bulk crystals, placed in the middle of such stacks' channels, HSE06 gave a value for 43, and was 0.13 eV off on average (7% of the gap). That missed our marks, but beat predicting no change between like cases. Against 24 measured levels of transition metals placed likewise, HSE06 was 0.18 eV off on average (13% of the gap). That passed our check. Against 9 measured levels in insulators, which are less surely assigned, HSE06 gave a value for 7, and was 0.54 eV off on average (8% of the insulator's calculated gap), mostly too low. That missed our marks, but beat predicting no change between like cases. Against 36 measured valence offsets at insulators, HSE06 was 0.73 eV off on average (36% of their size), mostly too low. That missed our marks, but beat predicting no change between like cases. HSE06's isotropic hyperfine couplings were a median of 22% from 9 measured ones. That missed our marks, but beat predicting no change between like cases. For SiO₂ on Si(001) (model 3), the HSE06 barrier for holes from Si into amorphous SiO₂, as a mean over its interfaces, is 0.69 eV (15%) under the median of 4 laboratories' measurements. For SiO₂ on Si(001) (model 3), the HSE06 barrier for electrons from the valence edge of Si into amorphous SiO₂, as a mean over its interfaces, is 0.55 eV (13%) under the median of 2 laboratories' measurements. On SiO₂ on Si(001) (model 3): The disorder of so small a cell leaves a built-in field of about 0.5 V/nm in the film, in HSE06, which shifts its levels with depth."}, {"for": ["25%: a vacancy of O, with Si₀.₇₅Ge₀.₂₅"], "about": "Plane-wave PAW DFT, with waves that fade out about a cutoff of 510 eV and end at 561, the one k-point (¼, ¼, ¼) and 0.01 eV of Gaussian smearing. The meta-GGA r²SCAN and the screened hybrid HSE06 each relaxed all the atoms, at a fixed lattice. The learned potential PET-MAD proposed the forms. Each defect is in its lowest held charge, and a group such as OH is whole unless a note says otherwise. A layer's band edges are calculated apart, in the same functional on a k-mesh, and lined up by the potential at its inner atoms. They are the bulk material's, and lack a thin layer's confinement, though a monolayer's are those of the lone sheet. A crystal's have r²SCAN's shift from spin–orbit coupling, which nothing else has, and a glass's lie in the tails of its bands. Against 10 measured activation energies of H₂'s reaction with dangling bonds and of the H's loss, with zero-point terms, HSE06 was 0.35 eV off on average (16% of their size). That missed our marks, but beat predicting no change between like cases. The others' mean misses were: HISS 0.36 eV (17%), r²SCAN 0.39 eV (18%). At the Si and Ge of a channel, its barriers counted from H₂ in the gas were on average 0.33 eV too low (21%), and its energies to free an H atom 0.48 eV too high (18%). Some of the measured barriers count from H₂ dissolved in the oxide, which could move that first error by 0.1 eV (6%) either way. Those are all in Si, SiGe, SiC or SiO₂, and no other material's, passivant's or step's energy was checked. r²SCAN's anharmonic X–H stretches were on average 2.6% from 12 measured ones, some of them on free surfaces. That failed our check, as it did no better between like cases than predicting no change. Against 10 measured levels of dangling bonds at Si and SiC under SiO₂, HSE06 was 0.58 eV off on average (28% of the gap). That failed our check, as it did no better between like cases than predicting no change. On Si its +1/0 levels were on average 0.31 eV too low (28%), and its 0/−1 levels 0.13 eV too high (12%). On SiC those of a C adatom over a second-layer C, which may not be the measured centre, were 2.01 eV too high (62%). Against 46 measured levels of main-group defects in bulk crystals, placed in the middle of such stacks' channels, HSE06 gave a value for 43, and was 0.13 eV off on average (7% of the gap). That missed our marks, but beat predicting no change between like cases. Against 24 measured levels of transition metals placed likewise, HSE06 was 0.18 eV off on average (13% of the gap). That passed our check. Against 9 measured levels in insulators, which are less surely assigned, HSE06 gave a value for 7, and was 0.54 eV off on average (8% of the insulator's calculated gap), mostly too low. That missed our marks, but beat predicting no change between like cases. Against 36 measured valence offsets at insulators, HSE06 was 0.73 eV off on average (36% of their size), mostly too low. That missed our marks, but beat predicting no change between like cases. HSE06's isotropic hyperfine couplings were a median of 22% from 9 measured ones. That missed our marks, but beat predicting no change between like cases. On SiO₂ on strained Si₀.₇₅Ge₀.₂₅(001): The disorder of so small a cell leaves a built-in field of about 0.5 V/nm in the film, in HSE06, which shifts its levels with depth. The alloy's order has two planes of pure Si and two of half Ge in turn, which a trend with depth will follow. The three planes beside interface 2 have no Ge."}, {"for": ["50%: a vacancy of O, with Si₀.₅Ge₀.₅"], "about": "Plane-wave PAW DFT, with waves that fade out about a cutoff of 510 eV and end at 561, the one k-point (¼, ¼, ¼) and 0.01 eV of Gaussian smearing. The meta-GGA r²SCAN and the screened hybrid HSE06 each relaxed all the atoms, at a fixed lattice. The learned potential PET-MAD proposed the forms. Each defect is in its lowest held charge, and a group such as OH is whole unless a note says otherwise. A layer's band edges are calculated apart, in the same functional on a k-mesh, and lined up by the potential at its inner atoms. They are the bulk material's, and lack a thin layer's confinement, though a monolayer's are those of the lone sheet. A crystal's have r²SCAN's shift from spin–orbit coupling, which nothing else has, and a glass's lie in the tails of its bands. Against 10 measured activation energies of H₂'s reaction with dangling bonds and of the H's loss, with zero-point terms, HSE06 was 0.35 eV off on average (16% of their size). That missed our marks, but beat predicting no change between like cases. The others' mean misses were: HISS 0.36 eV (17%), r²SCAN 0.39 eV (18%). At the Si and Ge of a channel, its barriers counted from H₂ in the gas were on average 0.33 eV too low (21%), and its energies to free an H atom 0.48 eV too high (18%). Some of the measured barriers count from H₂ dissolved in the oxide, which could move that first error by 0.1 eV (6%) either way. Those are all in Si, SiGe, SiC or SiO₂, and no other material's, passivant's or step's energy was checked. r²SCAN's anharmonic X–H stretches were on average 2.6% from 12 measured ones, some of them on free surfaces. That failed our check, as it did no better between like cases than predicting no change. Against 10 measured levels of dangling bonds at Si and SiC under SiO₂, HSE06 was 0.58 eV off on average (28% of the gap). That failed our check, as it did no better between like cases than predicting no change. On Si its +1/0 levels were on average 0.31 eV too low (28%), and its 0/−1 levels 0.13 eV too high (12%). On SiC those of a C adatom over a second-layer C, which may not be the measured centre, were 2.01 eV too high (62%). Against 46 measured levels of main-group defects in bulk crystals, placed in the middle of such stacks' channels, HSE06 gave a value for 43, and was 0.13 eV off on average (7% of the gap). That missed our marks, but beat predicting no change between like cases. Against 24 measured levels of transition metals placed likewise, HSE06 was 0.18 eV off on average (13% of the gap). That passed our check. Against 9 measured levels in insulators, which are less surely assigned, HSE06 gave a value for 7, and was 0.54 eV off on average (8% of the insulator's calculated gap), mostly too low. That missed our marks, but beat predicting no change between like cases. Against 36 measured valence offsets at insulators, HSE06 was 0.73 eV off on average (36% of their size), mostly too low. That missed our marks, but beat predicting no change between like cases. HSE06's isotropic hyperfine couplings were a median of 22% from 9 measured ones. That missed our marks, but beat predicting no change between like cases. For SiO₂ on strained Si₀.₅Ge₀.₅(001), the HSE06 barrier for electrons from Si₀.₅Ge₀.₅ into amorphous SiO₂, as a mean over its interfaces, is 0.70 eV (23%) under one laboratory's measurement. On SiO₂ on strained Si₀.₅Ge₀.₅(001): The disorder of so small a cell leaves a built-in field of about 0.5 V/nm in the film, in HSE06, which shifts its levels with depth."}], "members": [{"member": "0%: a vacancy of O, with Si", "note": "In HSE06 these two charges are never the lowest together. With the passivant: In charge −1 the atoms ended in different forms in HSE06 and r²SCAN, so part of their difference is one of structure.", "HSE06": 0.91, "HISS": 1.31, "TASK": 0.71, "r²SCAN": 0.67}, {"member": "25%: a vacancy of O, with Si₀.₇₅Ge₀.₂₅", "note": "In HSE06 these two charges are never the lowest together.", "HSE06": 0.61, "HISS": 1.0, "TASK": 0.27, "r²SCAN": 0.36}, {"member": "50%: a vacancy of O, with Si₀.₅Ge₀.₅", "note": "In HSE06 these two charges are never the lowest together.", "HSE06": 0.37, "HISS": 0.75, "TASK": 0.06, "r²SCAN": 0.14}], "agreement": {"margin": 0.05, "HISS against HSE06": {"on_each_member's_sign": {"agree": 3, "disagree": 0}, "on_each_pair's_order": {"agree": 3, "disagree": 0}, "mean_difference": 0.39, "mean_absolute_difference_as_percent_of_the_mean_size": 61.9, "mean_absolute_difference_in_changes_between_members_as_percent_of_their_mean_size": 3.7}, "TASK against HSE06": {"on_each_member's_sign": {"agree": 3, "disagree": 0}, "on_each_pair's_order": {"agree": 3, "disagree": 0}, "mean_difference": -0.283, "mean_absolute_difference_as_percent_of_the_mean_size": 45.0, "mean_absolute_difference_in_changes_between_members_as_percent_of_their_mean_size": 25.9}, "r²SCAN against HSE06": {"on_each_member's_sign": {"agree": 3, "disagree": 0}, "on_each_pair's_order": {"agree": 3, "disagree": 0}, "mean_difference": -0.24, "mean_absolute_difference_as_percent_of_the_mean_size": 38.1, "mean_absolute_difference_in_changes_between_members_as_percent_of_their_mean_size": 3.7}}}]}